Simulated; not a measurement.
{"formula": "NbIn2", "space_group": "P4/mmm", "property": "plasma frequency and Fermi velocity", "method": {"name": "r²SCAN", "program": "The DFT code and BoltzTraP2 26.3.1", "known_error": "In our tests on 28 metals, its plasma frequencies missed the measured ones by 13% in the median and were mostly too high, most of all in the magnets Fe and FeSn, at 1.7 and 2.6 times the measured."}, "notes": ["BoltzTraP2 interpolated the bands from 1205 irreducible k-points. The sums over the Fermi surface are at 300 K, without spin–orbit coupling. The plasma frequency is Drude's, unscreened. All electrons are taken to have one mean free path λ, which isn't calculated. Correlations that make electrons heavier are left out."], "values": {"plasma_frequency_eV": 4.22, "rms_fermi_velocity_1e5_m_per_s": 6.81, "resistivity_times_mean_free_path_1e-16_ohm_m2": 19.4, "lowest_plasma_frequency_eV": 1.92, "highest_plasma_frequency_eV": 4.98, "resistivity_times_mean_free_path_along_best_axis_1e-16_ohm_m2": 14.0, "resistivity_times_mean_free_path_along_worst_axis_1e-16_ohm_m2": 83.7}, "structure": {"cell": {"a": 3.001, "c": 7.2}, "sites": [["Nb", "1a", 0, 0, 0], ["In", "2h", 0.5, 0.5, 0.3024]], "relaxed_in": "r²SCAN", "starting_structure": "a calculated one from the Alexandria database"}, "ground_state": {"method": "r²SCAN", "program": "dft", "energy_above_hull_meV_per_atom": 37, "magnetic_order": "none"}, "notes_on_the_results": {"notes": ["The plasma frequency is 4.98 eV in the ab plane and 1.92 along c, with a root mean square of 4.22. On their own k-mesh, these sums have 0.32 states per eV and atom at the Fermi level.", "The resistivity times λ is 14.0 × 10⁻¹⁶ Ω m² in the ab plane and 83.7 along c, with a harmonic mean of 19.4.", "The remaining notes are on the crystal's structure and ground state.", "The crystal's relaxation began in space group Cmmm with 3 atoms in the primitive cell, and ended within 0.03 Å of the higher symmetry of space group P4/mmm."]}, "run_times": {"this_property": ["r²SCAN single point with band energies, 4 runs (3 atoms, 648 k-points): from 7 s (bands at 320 k-points) to 11 s (bands at 508 k-points) on 4 vCPUs (AMD EPYC), summing to 36 s.", "r²SCAN single point with band energies (3 atoms, 648 k-points, bands at 1,205 k-points): 8 s on 16 vCPUs (AMD EPYC).", "BoltzTraP2, band interpolation and Boltzmann transport, 3 runs (3 atoms, 3 bands): from 7 s (213 irreducible k-points) to 11 s (1,205 irreducible k-points) on 4 vCPUs (Intel Xeon), summing to 25 s.", "Together these used 6.2 vCPU-minutes."]}}